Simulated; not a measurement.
{"formula": "BaBr2", "space_group": "P-62m", "property": "spin–orbit splittings at the band edges", "method": {"name": "r²SCAN with spin–orbit coupling", "program": "dft", "known_error": "In our tests on 11 semiconductors with no atom heavier than tellurium, r²SCAN's split-off energies were typically 5% under the measured ones (in Carrier and Wei, arXiv:cond-mat/0403409), while its gaps are usually too narrow, and its spin splittings have had only one test against measurement (Sakano et al., arXiv:1205.3005)."}, "notes": ["The bands, and so the gap, were made self-consistent with spin–orbit coupling, with no atom moved.", "The remaining notes are on the crystal's structure and ground state.", "The gap of a halide in r²SCAN+rVV10 is typically 25 to 35% too narrow, by our tests."], "values": {"r²SCAN_gap_without_the_coupling_eV": 4.32, "r²SCAN_gap_with_the_coupling_eV": 4.14, "valence_top_at": "Γ", "conduction_bottom_at": "Γ", "valence_split_off_energy_eV": 0.54, "valence_spin_splitting_meV": 0, "valence_spin_splitting_coefficient_α_eV_Å": "under 0.05", "conduction_spin_splitting_meV": 0, "conduction_spin_splitting_coefficient_α_eV_Å": "under 0.05"}, "structure": {"cell": {"a": 8.482, "c": 4.826}, "sites": [["Ba", "1a", 0, 0, 0], ["Ba", "2d", "1/3", "2/3", 0.5], ["Br", "3f", 0.4093, 0, 0], ["Br", "3g", 0.7435, 0, 0.5]], "relaxed_in": "r²SCAN+rVV10", "starting_structure": "a calculated one from the Materials Cloud three-dimensional crystals database, as copied in the data set Massive Atomic Diversity"}, "ground_state": {"method": "r²SCAN+rVV10", "program": "dft", "energy_above_hull_meV_per_atom": 0, "magnetic_order": "none"}, "notes_on_the_results": {"notes": ["Without the coupling, the valence edge at Γ has three levels within 6.9 meV. With it, the second pair of levels there lies 6.8 meV lower than the first, and the third 543 meV lower. That fits one threefold level which the crystal field has split, with a split-off energy of 540 meV, though the levels' orbitals weren't examined.", "Without the coupling, the conduction edge isn't a threefold level that lies clear of the other bands, so it gets no split-off energy.", "Spins at the valence edge: the band's two branches lie within 1 meV of each other. Near Γ they have no splitting that is linear in k, or one with a coefficient under 0.05 eV Å.", "Spins at the conduction edge: the band's two branches lie within 1 meV of each other. Near Γ they have no splitting that is linear in k, or one with a coefficient under 0.05 eV Å."]}, "run_times": {"this_property": ["r²SCAN single point, 2 runs (9 atoms): 7 s (45 k-points) and 13 s (200 k-points) on 4 vCPUs (AMD EPYC).", "r²SCAN single point with band energies, 2 runs (9 atoms, 45 k-points): 8 s (bands at 3 k-points) and 17 s (bands at 49 k-points) on 4 vCPUs (AMD EPYC).", "r²SCAN+SOC single point with band energies (9 atoms, 45 k-points, with a search for the band edges over many further k-points): 27 s on 16 vCPUs (AMD EPYC).", "Together these used 10 vCPU-minutes."]}}